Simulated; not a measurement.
{"property": "adsorption energy", "adsorbate": "CF4", "adsorbate_name": "carbon tetrafluoride", "adsorbate_formula": "CF4", "surface": "bare Ta(110)", "series": ["Adsorption of the fluoromethanes on bare Ta(110), changing the number of F", "Adsorption of the fluorocarbons on bare Ta(110), changing the carbon frame", "Adsorption of compounds of C on bare Ta(110), changing the ligands", "Adsorption of CF4 on the close-packed faces of bare metals, changing the metal"], "definition": "The energy of the slab with one adsorbate, less those of the relaxed clean slab and the free adsorbate, so that a negative one means binding. It has no zero-point, thermal or spin–orbit term.", "method": "Plane-wave PAW DFT, with a dipole correction and Gaussian smearing of 0.2 eV, extrapolated to none. r²SCAN+rVV10 relaxed the slabs at a cutoff of 570 eV with a shifted 3×3 mesh. rev-vdW-DF2 and vdW-DF2 each relaxed the lowest structure and its references again, with no search of its own (so a looser form may be lower in it) and with the slab scaled to its own lattice, at 510 eV (570 for vdW-DF2). The free adsorbate is in a box, at Γ with 0.01 eV of smearing. The DFT code's cutoffs are the middle of a smooth edge, and its single points have its search for lower electronic states. The slab's runs have no spin.", "slab": "The slab was cut from the bulk crystal, with 4 atomic layers. The lowest 2 are held at the bulk's places. Its cell has 64 Ta, and one adsorbate on one side, which is 0.81 per nm².", "search": "The learned potential PET-MAD with D3 and another learned potential proposed poses from 208 starts and 48 further moves. DFT took a few steps in 10 trials, and went on to relax 4. The search was for the whole molecule, and didn't look for its reactions, whose products may lie much lower. Starts were put in contact, so a barrier may lie between the gas and a structure here.", "known_errors": "Against 16 measured energies of NH₃ and small organic molecules on Cu, Ag, Au and Pt, r²SCAN+rVV10 failed our check. It missed them by 0.22 eV on average (31% of their mean), always binding too strongly, and changes between like cases by 0.22 eV (42%). The other methods' errors in the energies were 11% in rev-vdW-DF2, 34% in vdW-DF2 and 55% in RPBE (4 cases). None of those adsorbates had F. Against the RPA on its own structures, on Cu, Ru, Mo and TiN, r²SCAN+rVV10 bound molecules more strongly by 0.42 eV on average (44%, in 38 cases), and atoms and radicals by 0.45 eV (12%, in 17). rev-vdW-DF2 did so by 21% and 13%. In 70 random cases, two searches that were at least as thorough as this one differed by over 0.05 eV in five (by up to 1.2 eV, or about 50%), and in a sixth only one of them found a minimum with the molecule whole. So a lower structure is missed in a few per cent or more. In 25 cases, 1.3 to 2 times the area moved the energy by 0.02 eV on average (1%), and 0.19 at most. On ten metallic faces two more held layers moved CO's and O's energies by 0.06 eV on average (2%), and by 0.13 at most.", "doubts": ["Some of these results are doubtful; see the notes after them."], "adsorption_energy_eV": {"r²SCAN+rVV10": -0.18, "rev-vdW-DF2": -0.13, "vdW-DF2": -0.14}, "agreement": "The 3 functionals agree on the sign. They span 0.05 eV, or 28% of r²SCAN+rVV10's value.", "in_r²SCAN+rVV10": {"geometry": {"about": "A bond here is a distance within 0.4 Å of the sum of two covalent radii, or 0.3 Å with H.", "binding": "No atom of it is within bonding distance of the surface, and it has no ordinary hydrogen bond.", "pair_that_comes_nearest_to_a_bond_ang": {"adsorbate F to surface Ta": 3.61}, "height_of_its_lowest_F_over_the_outermost_Ta_ang": 3.59, "its_most_changed_bonds_free_and_adsorbed_ang": {"C–F": [[1.324, 1.326], [1.324, 1.322], [1.324, 1.326], [1.324, 1.325]]}, "largest_move_in_the_slab_but_for_H_ang": {"Ta": 0.0}, "shortest_distance_to_its_periodic_images_ang": 9.25}, "parts_of_the_energy_eV": {"straining_the_slab": 0.0, "straining_the_adsorbate": 0.0, "joining_the_two_in_those_shapes": -0.18}, "rVV10's_term_within_the_whole_eV": -0.15, "bader_charges_e": {"net_on_the_adsorbate's_atoms": -0.06}, "dipole_of_the_free_adsorbate_debye": 0.0, "work_function_clean_and_covered_eV": [4.98, 4.87], "d_band_centre_of_the_clean_site_from_the_fermi_level_eV": {"Ta": 1.24}, "vibrations": {"about": "Harmonic and unscaled. The slab is fixed. Modes against the surface are rough, and those under 100 cm⁻¹ aren't listed.", "free_per_cm": [1242, 1238, 1238, 901, 623, 623, 623, 429, 429], "adsorbed_per_cm": [1242, 1219, 1215, 898, 621, 620, 619, 428, 428], "change_of_zero_point_energy_on_adsorption_eV": 0.01}, "structure": {"about": "In Å, from the slab's nearest atom, with z along the outward normal.", "cell_ang": [[11.41, 0.0, 0.0], [-3.803, 10.757, 0.0], [0.0, 0.0, 24.0]], "adsorbate": ["C -1.36 0.85 4.09", "F -0.32 0.19 3.59", "F -1.34 0.78 5.41", "F -1.30 2.12 3.71", "F -2.48 0.31 3.64"], "nearest_atoms_of_the_slab": ["Ta 0.00 0.00 0.00", "Ta -2.86 0.00 0.00", "Ta -0.96 2.69 0.00", "Ta -3.81 2.69 0.00", "Ta -1.90 -2.69 0.00", "Ta 0.95 -2.69 0.00", "Ta 2.85 0.00 0.00", "Ta -5.71 0.00 0.00", "Ta 1.90 2.69 0.00", "Ta -1.91 5.38 0.00"]}}, "as_the_other_functionals_relaxed_it": {"rev-vdW-DF2": {"lattice_longer_by_percent": 0.2, "distance_from_its_F_to_Ta_ang": 3.83}, "vdW-DF2": {"lattice_longer_by_percent": 2.7, "distance_from_its_F_to_Ta_ang": 3.85}}, "orbital_levels_from_the_vacuum_eV": {"about": "An empty level within 1.2 eV of the vacuum is left out.", "r²SCAN+rVV10": {"free_adsorbate": {"highest_filled": -10.92}}}, "notes_on_the_results": {"doubts": ["In r²SCAN+rVV10, the DFT code gave the warning density_in_vacuum for the slab with the adsorbate.", "In rev-vdW-DF2, the DFT code gave the warning density_in_vacuum for the slab with the adsorbate.", "In vdW-DF2, the DFT code gave the warning density_in_vacuum for the slab with the adsorbate."]}, "runs_below": "They are those on the slab with its adsorbate, and any that ran out of memory. The references' had like inputs, and are left out with their warnings. The first steps were stopped after six on purpose, which the DFT code can call a failure.", "run_times": ["relaxations with a learned potential, and not DFT (69 atoms): 21 s on one shared H100.", "search for poses with the learned potential PET-MAD-S 1.6.0 and D3 (69 atoms): 504 s on 16 vCPUs (AMD EPYC).", "run in the DFT code that needed more memory, 13 runs: 187 to 1,188 s each on 8 vCPUs (AMD EPYC, Intel Xeon).", "r²SCAN+rVV10 first steps from several poses in the DFT code, 3 runs (69 atoms): 912 to 1,994 s each on 16 vCPUs (AMD EPYC, Intel Xeon).", "r²SCAN+rVV10 relaxation, 4 runs (69 atoms): 115 to 889 s each on 16 vCPUs (AMD EPYC, Intel Xeon).", "r²SCAN+rVV10 forces at displaced structures, for vibrations, in the DFT code (69 atoms): 6,061 s on 16 vCPUs (Intel Xeon).", "r²SCAN+rVV10 single point (69 atoms): 1,266 s on 16 vCPUs (Intel Xeon).", "r²SCAN+rVV10 single point, 2 runs (69 atoms): 608 to 1,573 s each on 8 vCPUs (AMD EPYC, Intel Xeon).", "rev-vdW-DF2 relaxation (69 atoms): 1,244 s on 8 vCPUs (AMD EPYC).", "rev-vdW-DF2 single point (69 atoms): 352 s on 8 vCPUs (Intel Xeon).", "vdW-DF2 relaxation (69 atoms): 1,090 s on 16 vCPUs (Intel Xeon).", "vdW-DF2 single point (69 atoms): 231 s on 8 vCPUs (AMD EPYC)."]}